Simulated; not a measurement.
{"title": "HF breaking the Ge–Ge back bond of (*Ge)₂(*SiH)GeF, on Si₀.₅Ge₀.₅(100)-(2×1), with one H on each dimer atom", "sort": "cleavage of a back bond", "process": "chemical etching, by neutral molecules or atoms in a vacuum, with no ions, light or solvent", "equation": "(*Ge)₂(*SiH)GeF + HF(g) → (*Ge)(*SiH)GeF₂ + *GeH", "notation": "A star marks an atom that is bound to the rest of the solid, a dot a dangling bond, and (g) one molecule or atom in the gas.", "surface": "Si₀.₅Ge₀.₅(100)-(2×1), with one H on each dimer atom. On the reacting Ge atom, F took the place of H.", "molecules": ["HF, hydrogen fluoride"], "series": [{"series": "A molecule breaks one of a surface atom's bonds (the etchant: HF; the surface: Si₀.₅Ge₀.₅(100)-(2×1), with one H on each dimer atom; the site: 1; the bond: to *Ge (a back bond); the atom's end groups: F; the atom's bonds to the solid: 3)", "what_changes": "the proton's relay", "here": "none"}, {"series": "A molecule breaks one of a surface atom's bonds (the etchant: HF; the proton's relay: none; the surface: Si₀.₅Ge₀.₅(100)-(2×1), with one H on each dimer atom; the site: 1; the atom's end groups: F; the atom's bonds to the solid: 3; the kind of bond: one to the solid)", "what_changes": "the bond", "here": "to *Ge (a back bond)"}, {"series": "A molecule breaks one of a surface atom's bonds (the etchant: HF; the proton's relay: none; the surface: Si₀.₅Ge₀.₅(100)-(2×1), with one H on each dimer atom; the site: 1; the bond: to *Ge (a back bond); the atom's bonds to the solid: 3)", "what_changes": "the atom's end groups", "here": "F"}, {"series": "A molecule breaks one of a surface atom's bonds (the etchant: HF; the proton's relay: none; the atom's end groups: F; the atom's bonds to the solid: 3; the kind of bond: one to the solid)", "what_changes": "the surface and its site, and where an atom has unlike bonds the one that breaks", "here": "Si₀.₅Ge₀.₅(100)-(2×1), with one H on each dimer atom; site 1; (*Ge)₂(*SiH)GeF; bond to *Ge (a back bond)"}, {"series": "A molecule breaks one of a surface atom's bonds (the etchant: HF; the proton's relay: none; the surface: Si₀.₅Ge₀.₅(100)-(2×1), with one H on each dimer atom; the site: 1; the atom's end groups at first: F; the kind of bond: one to the solid; the earlier steps' gas: HF)", "what_changes": "the number of earlier steps on that atom, and where an atom has unlike bonds the one that breaks", "here": "0, (*Ge)₂(*SiH)GeF, bond to *Ge (a back bond)"}], "method": {"slab": "The slab was cut from the bulk crystal, with 7 atomic layers and an H-capped back. The lowest 2 layers and their H are held. For this record DFT relaxed all but the 32 held atoms of the slab's 80 (Ge₂₈Si₂₈H₂₃F), in a periodic cell of 11.07 by 11.07 Å at 90° (1.22 nm²) that is 25 Å high.", "dft": "Plane-wave PAW DFT, with a cutoff of 570 eV (around which the plane waves fade out), a 2×2 mesh of k-points shifted from Γ by 0.5 and 0.5 of a step, Gaussian smearing of 0.01 eV and a dipole correction. Each gas is one molecule in a box, at the same cutoff. Structures were converged on r²SCAN+rVV10's own forces, to 0.03 eV/Å unless a doubt says otherwise, by our optimiser, in which a learned potential only chooses the next point. Each energy is then a single point with a search for lower electronic states, magnetic ones included. The values in HSE06-D3(BJ), rev-vdW-DF2, RPBE and ωB97M-V are such single points on r²SCAN+rVV10's structures, and not those methods' own minima or saddles. RPBE has no dispersion term, so can put a state that dispersion binds, as it does a large adsorbed molecule, far too high.", "search": "Paths were searched with the potential PET-MAD (PET-MAD-S 1.6, learned from r²SCAN without spin), with D3(BJ) added. From 2 choices of reacting atoms it relaxed 97 poses with the bonds half made, tried to climb from 3 of them to saddles, and drove the bonds from 10 other starts, and found 13 paths, repeats included. 3 of the lowest paths were then tried in DFT. The record gives one that runs downhill from the gas if there is one, and otherwise the lowest, preferring those without side reactions. Each saddle has a negative curvature in DFT, and was followed down on both sides. A lower path, or another reaction altogether, may exist. Any barrier between the gas and the path's start wasn't searched for in DFT. Beside those counts, a second search from 22 new starts, with another learned potential, offered DFT one further path. The lowest product was also sought by a second search, from new starts.", "zero_point_terms": "They are harmonic, from the vibrations of 12 atoms at and around the reacting bonds, with all the others held.", "warnings": "The optimiser's points go through the program's interface for dynamics, which can warn of a trajectory's energy whenever the search jumps to an unrelated structure. A real change of electronic state at a given structure shows against its single point, and is then listed as a doubt."}, "known_errors": ["Where 17 saddles from the same search were set against experiments, mostly for small molecules on silicon and metals, r²SCAN+rVV10's energy from the gas was off by 0.38 eV on average (70% of their mean size), and too low in 16. Against seven measured activation energies of eliminations from silanes, halodisilanes and germanes in the gas, r²SCAN+rVV10 with zero-point terms was off by 0.18 eV on average (8%), and missed our mark on the changes between like reactions (0.28 eV off, or about 100% of their mean size). On those molecules ωB97M-V (7%) and CCSD(T) (5%) met our marks. The highest step of one atom's removal didn't predict the measured activation energies of eight whole etches of Si and SiO₂, and missed our mark. Three of those, all by halogens or their atoms, had a stage for which no path to a stable product was found, and the other five were off by 0.8 eV on average (about 80%).", "In a random 44 steps with a whole barrier, a harder search from another seed moved that by a mean 0.04 eV (3%), and lowered no highest saddle by over 0.05 eV, but in two it found only a barrier 0.3 or 0.5 eV (5 or 48%) higher. Of eight with a partial or stray path, it lowered one by 1.05 eV (75% of those barriers' mean). Of 11 with no barrier, it gave a saddle in one. ", "Energies are electronic ones, extrapolated to no smearing, with no zero-point, thermal or entropy terms and no spin–orbit coupling. They hold for this slab and coverage, and the slab's size wasn't varied for this case."], "doubts": ["The alloy is one random arrangement, with each layer half Ge and every dimer Si–Ge, whereas Ge gathers at a real face."], "reacting_bonds": {"mechanism_searched": "The reacting Ge atom gains F, and the Ge atom from which it parts gains H.", "site_and_mechanism": "directly", "bonds_to_form": ["Ge52–F81", "Ge45–H82"], "bonds_to_break": ["F81–H82", "Ge52–Ge45"]}, "outcome": "One saddle was found on the path.", "values": [{"quantity": "barrier", "definition": "The energy of the saddle less that of the path's start.", "eV": {"r²SCAN+rVV10": 1.7, "HSE06-D3(BJ)": 1.87, "rev-vdW-DF2": 1.62, "RPBE": 1.68, "ωB97M-V": 1.93}, "agreement": "The slab's 4 methods with dispersion span 0.31 eV, or 18% of r²SCAN+rVV10's value.", "zero_point_term_to_add_eV": {"r²SCAN+rVV10": -0.14}}, {"quantity": "saddle's energy from the gas", "definition": "The energy of the saddle less that of the reactants apart. It's negative where the saddle lies below the gas's level.", "eV": {"r²SCAN+rVV10": 1.15, "HSE06-D3(BJ)": 1.39, "rev-vdW-DF2": 1.12, "RPBE": 1.49, "ωB97M-V": 1.39}, "agreement": "The slab's 4 methods with dispersion agree on the sign, and span 0.27 eV, or 23% of r²SCAN+rVV10's value. RPBE, without dispersion, has the same sign as r²SCAN+rVV10.", "zero_point_term_to_add_eV": {"r²SCAN+rVV10": -0.06}}, {"quantity": "reverse barrier", "definition": "The energy of the saddle less that of the path's end.", "eV": {"r²SCAN+rVV10": 1.22, "HSE06-D3(BJ)": 1.23, "rev-vdW-DF2": 1.11, "RPBE": 1.14, "ωB97M-V": 1.41}, "agreement": "The slab's 4 methods with dispersion span 0.30 eV, or 25% of r²SCAN+rVV10's value.", "zero_point_term_to_add_eV": {"r²SCAN+rVV10": -0.06}}, {"quantity": "adsorption energy", "definition": "The energy of the path's start less that of the reactants apart. It's negative where the gas binds, before it reacts. Only places near the reacting sites were searched.", "eV": {"r²SCAN+rVV10": -0.55, "HSE06-D3(BJ)": -0.48, "rev-vdW-DF2": -0.5, "RPBE": -0.2, "ωB97M-V": -0.53}, "agreement": "The slab's 4 methods with dispersion agree on the sign, and span 0.07 eV, or 13% of r²SCAN+rVV10's value. RPBE, without dispersion, has the same sign as r²SCAN+rVV10.", "zero_point_term_to_add_eV": {"r²SCAN+rVV10": 0.08}}, {"quantity": "reaction energy", "definition": "The energy of the path's end less that of the reactants apart. It's negative where the step releases energy. The product is the minimum in which this path ends, and may not be the lowest.", "eV": {"r²SCAN+rVV10": -0.07, "HSE06-D3(BJ)": 0.16, "rev-vdW-DF2": 0.02, "RPBE": 0.35, "ωB97M-V": -0.02}, "agreement": "The slab's 4 methods with dispersion disagree on the sign, and span 0.23 eV. RPBE, without dispersion, has the opposite sign to r²SCAN+rVV10.", "zero_point_term_to_add_eV": {"r²SCAN+rVV10": 0.0}}], "rate_constants": {"about": "log₁₀ of rates in s⁻¹ over one saddle at one site, by harmonic transition-state theory. Each takes its method's energies, and r²SCAN+rVV10's quantum vibrations of the atoms that the zero-point terms cover, with those under 50 cm⁻¹ raised to that. The spread is that of the methods with dispersion. It isn't the whole error, since tunnelling, other paths, anharmonic motion and the other atoms' entropy are left out. None is given where a barrier is too low for the theory, or from a molecule that the method binds by under 3kT. They haven't been checked against measurements, and aren't rates of growth or etching.", "tables": [{"of": "From the gas over the saddle. It's for a free site and an ideal gas at 1 Torr, and holds while adsorbed molecules mostly desorb again. None is given where they would mostly fill the site.", "rates": [{"celsius": 25, "log10_per_second": {"r²SCAN+rVV10": -15.2, "HSE06-D3(BJ)": -19.3, "rev-vdW-DF2": -14.8, "RPBE": -20.9, "ωB97M-V": -19.3}, "spread_in_decades": 4.5}, {"celsius": 250, "log10_per_second": {"r²SCAN+rVV10": -7.4, "HSE06-D3(BJ)": -9.8, "rev-vdW-DF2": -7.2, "RPBE": -10.7, "ωB97M-V": -9.8}, "spread_in_decades": 2.6}, {"celsius": 600, "log10_per_second": {"r²SCAN+rVV10": -3.2, "HSE06-D3(BJ)": -4.6, "rev-vdW-DF2": -3.0, "RPBE": -5.1, "ωB97M-V": -4.6}, "spread_in_decades": 1.6}]}, {"of": "From the path's start over the saddle. The molecule can desorb instead, so this doesn't rank gases by how readily they react.", "rates": [{"celsius": 25, "log10_per_second": {"r²SCAN+rVV10": -14.1, "HSE06-D3(BJ)": -16.9, "rev-vdW-DF2": -12.8, "RPBE": -13.8, "ωB97M-V": -17.9}, "spread_in_decades": 5.1}, {"celsius": 250, "log10_per_second": {"r²SCAN+rVV10": -2.7, "HSE06-D3(BJ)": -4.3, "rev-vdW-DF2": -2.0, "RPBE": null, "ωB97M-V": -4.9}, "spread_in_decades": 2.9}, {"celsius": 600, "log10_per_second": {"r²SCAN+rVV10": 3.4, "HSE06-D3(BJ)": 2.4, "rev-vdW-DF2": 3.8, "RPBE": null, "ωB97M-V": 2.1}, "spread_in_decades": 1.7}]}, {"of": "Backwards from the path's end over the saddle.", "rates": [{"celsius": 25, "log10_per_second": {"r²SCAN+rVV10": -7.0, "HSE06-D3(BJ)": -7.1, "rev-vdW-DF2": -5.0, "RPBE": -5.5, "ωB97M-V": -10.1}, "spread_in_decades": 5.1}, {"celsius": 250, "log10_per_second": {"r²SCAN+rVV10": 1.6, "HSE06-D3(BJ)": 1.5, "rev-vdW-DF2": 2.7, "RPBE": 2.4, "ωB97M-V": -0.2}, "spread_in_decades": 2.9}, {"celsius": 600, "log10_per_second": {"r²SCAN+rVV10": 6.2, "HSE06-D3(BJ)": 6.1, "rev-vdW-DF2": 6.8, "RPBE": 6.7, "ωB97M-V": 5.1}, "spread_in_decades": 1.7}]}]}, "notes": ["A separate search over sites and conformers found no product of this equation alone that lies more than 0.05 eV below this path's."], "states": {"about": "All of these are r²SCAN+rVV10's, unless a key names another method. An atom's number is its place in the cell, and a bonded neighbour is any atom within about 1.3 times the sum of the covalent radii, which at a saddle can be a mere contact. Energies count from the surface before the step, with any arriving gas far away. An imaginary wavenumber is from DFT's curvature along a direction that the optimiser's model gave, so its size is a lower limit. Stiff vibrations are the harmonic ones above 1300 cm⁻¹, of the atoms around the reacting bonds alone. Bader's charges are left out where their basins were doubtful, and on a slab with covalent bonds between like atoms, where their signs can mislead. Löwdin's are on another scale, and are too positive by the electrons that their orbitals miss, as their mean shows. A slab's gap and edges are those of the whole thin slab at its k-points, surface states and underside included, so they aren't the material's own. Those points omit Γ, so they can overstate even the slab's gap, and serve only to compare states. Where a molecule has no bound empty level, its LUMO is a state of its box. The dipole is the whole cell's, and is positive where its positive end is on top.", "in_order": [{"state": "the surface before the step", "is": "a minimum", "lengths_Å": {"Ge52–Ge45": 2.45}, "stiff_vibrations_per_cm": [2170, 2175], "bonded_neighbours_Å": {"Ge45": "Si53 2.39, Si37 2.41, Si40 2.44, Ge52 2.45", "Ge52": "F80 1.76, Ge44 2.44, Ge45 2.45, Si49 2.46"}, "loewdin_charges_e": {"Ge45": -0.1, "Ge52": 0.58, "mean of all atoms": 0.03}, "gap_eV": {"r²SCAN+rVV10": 1.64, "HSE06-D3(BJ)": 2.04}, "band_edges_from_the_vacuum_eV": {"r²SCAN+rVV10": {"highest_filled": -5.37, "lowest_empty": -3.73}, "HSE06-D3(BJ)": {"highest_filled": -5.6, "lowest_empty": -3.56}}, "dipole_e_Å": -0.21}, {"state": "the arriving gas", "is": "a molecule of HF", "lengths_Å": {"F81–H82": 0.92}, "stiff_vibrations_per_cm": [4095], "bonded_neighbours_Å": {"F81": "H82 0.92", "H82": "F81 0.92"}, "loewdin_charges_e": {"F81": -0.46, "H82": 0.53, "mean of all atoms": 0.04}, "homo_lumo_gap_eV": {"r²SCAN+rVV10": 9.73, "HSE06-D3(BJ)": 10.74}}, {"state": "the path's start", "is": "a minimum", "energy_eV": -0.55, "lengths_Å": {"Ge52–F81": 3.44, "Ge45–H82": 3.21, "F81–H82": 0.95, "Ge52–Ge45": 2.44}, "stiff_vibrations_per_cm": [2169, 2184, 3519], "bonded_neighbours_Å": {"Ge45": "Si53 2.39, Si37 2.40, Si40 2.43, Ge52 2.44", "Ge52": "F80 1.81, Ge44 2.44, Ge45 2.44, Si49 2.46", "F81": "H82 0.95", "H82": "F81 0.95"}, "loewdin_charges_e": {"Ge45": -0.08, "Ge52": 0.51, "F81": -0.48, "H82": 0.48, "mean of all atoms": 0.03}, "gap_eV": {"r²SCAN+rVV10": 1.63, "HSE06-D3(BJ)": 2.03}, "dipole_e_Å": -0.18}, {"state": "the saddle", "is": "a saddle", "energy_eV": 1.15, "lengths_Å": {"Ge52–F81": 2.01, "Ge45–H82": 1.89, "F81–H82": 1.11, "Ge52–Ge45": 3.03}, "angles_deg": {"H82–F81–Ge52": 81, "Ge45–Ge52–F81": 69, "F81–H82–Ge45": 164, "Ge52–Ge45–H82": 45}, "imaginary_wavenumber_per_cm": 520, "stiff_vibrations_per_cm": [1363, 2161, 2180], "bonded_neighbours_Å": {"Ge45": "H82 1.89, Si53 2.40, Si37 2.41, Si40 2.43, Ge52 3.03", "Ge52": "F80 1.77, F81 2.01, Ge44 2.44, Ge45 3.03, Si49 2.44", "F81": "H82 1.11, Ge52 2.01", "H82": "F81 1.11, Ge45 1.89"}, "loewdin_charges_e": {"Ge45": -0.27, "Ge52": 0.82, "F81": -0.39, "H82": 0.32, "mean of all atoms": 0.03}, "gap_eV": {"r²SCAN+rVV10": 1.55, "HSE06-D3(BJ)": 1.94}, "dipole_e_Å": -0.26}, {"state": "the path's end", "is": "a minimum", "energy_eV": -0.07, "lengths_Å": {"Ge52–F81": 1.74, "Ge45–H82": 1.54, "F81–H82": 2.37, "Ge52–Ge45": 3.57}, "stiff_vibrations_per_cm": [2055, 2172, 2188], "bonded_neighbours_Å": {"Ge45": "H82 1.54, Si53 2.39, Si37 2.39, Si40 2.40", "Ge52": "F81 1.74, F80 1.77, Si49 2.44, Ge44 2.50", "F81": "Ge52 1.74", "H82": "Ge45 1.54"}, "loewdin_charges_e": {"Ge45": 0.02, "Ge52": 1.01, "F81": -0.48, "H82": -0.05, "mean of all atoms": 0.03}, "gap_eV": {"r²SCAN+rVV10": 1.75, "HSE06-D3(BJ)": 2.16}, "dipole_e_Å": -0.37}]}, "structures": {"about": "Positions in Å of the reacting groups and the atoms that hold them, with the vacuum along +z. The minima and saddles are r²SCAN+rVV10's. The slab is periodic in its plane, so two bonded atoms may be printed a cell apart.", "the path's start": "Si37 8.27 5.55 12.35; Si40 11.12 2.76 12.58; Ge44 6.81 1.39 13.92; Ge45 9.67 4.26 13.82; Si49 6.03 5.11 15.11; Ge52 7.75 3.35 15.03; Si53 10.52 6.05 15.14; F80 8.33 2.96 16.70; F81 10.83 2.63 16.39; H82 9.92 2.73 16.64", "the saddle": "Si37 8.27 5.48 12.43; Si40 11.12 2.80 12.57; Ge44 6.77 1.36 13.90; Ge45 9.64 4.17 13.92; Si49 5.90 5.25 15.14; Ge52 7.20 3.21 15.43; Si53 10.55 6.05 15.10; F80 6.33 2.66 16.88; F81 8.86 3.04 16.55; H82 9.33 3.38 15.60", "the path's end": "Si37 8.26 5.52 12.36; Si40 11.18 2.77 12.50; Ge44 6.77 1.41 14.04; Ge45 9.76 4.26 13.74; Si49 5.84 5.26 15.17; Ge52 7.01 3.21 15.76; Si53 10.53 6.03 15.14; F80 5.82 2.63 16.94; F81 8.37 3.33 16.84; H82 8.92 3.25 14.54"}, "run_times": ["r²SCAN+rVV10 relaxation, with the learned potential PET-MAD choosing the steps, 8 runs (80 to 82 atoms): 50 to 111 s each on 16 vCPUs (AMD EPYC, Intel Xeon).", "r²SCAN+rVV10 single point, with a search for lower electronic states, 11 runs (80 to 82 atoms): 71 to 264 s each on 16 vCPUs (AMD EPYC, Intel Xeon).", "search for the step's paths with the learned potential PET-MAD and D3(BJ) (82 atoms): 501 s on 16 vCPUs (Intel Xeon).", "starts for a second search with the learned potential PET-MAD and D3(BJ) (82 atoms): 258 s on 8 vCPUs (AMD EPYC).", "searches for saddles and their ends with a learned potential, and not DFT (82 atoms): 27 s on one shared H100.", "single points on a second search's paths with the learned potential PET-MAD and D3(BJ) (82 atoms): 34 s on 4 vCPUs (Intel Xeon).", "r²SCAN+rVV10 relaxation of a molecule in the DFT code, with the learned potential PET-MAD choosing the steps (2 atoms): 11 s on 8 vCPUs (AMD EPYC).", "r²SCAN+rVV10 single point of a molecule in the DFT code, with a search for lower electronic states (2 atoms): 17 s on 8 vCPUs (AMD EPYC).", "r²SCAN+rVV10 search for saddles and their ends in the DFT code, with the learned potential PET-MAD choosing the steps (82 atoms): 2,014 s on 16 vCPUs (Intel Xeon).", "search for the lowest product with the learned potential PET-MAD and D3(BJ) (82 atoms): 228 s on 16 vCPUs (AMD EPYC).", "first guesses at the step's saddles with the learned potential PET-MAD and D3(BJ) (82 atoms): 251 s on 16 vCPUs (AMD EPYC).", "relaxations with a learned potential, and not DFT (82 atoms): 39 s on one shared H100.", "checks of the proposed structures with the learned potential PET-MAD and D3(BJ) (82 atoms): 14 s on 8 vCPUs (AMD EPYC).", "rev-vdW-DF2 single point of a molecule in the DFT code, with a search for lower electronic states (2 atoms): 9 s on 8 vCPUs (AMD EPYC).", "RPBE single point of a molecule in the DFT code, with a search for lower electronic states (2 atoms): 6 s on 8 vCPUs (AMD EPYC).", "HSE06-D3(BJ) single point of a molecule in the DFT code, with a search for lower electronic states (2 atoms): 12 s on 8 vCPUs (AMD EPYC).", "ωB97M-V single point of a molecule in the DFT code, with a search for lower electronic states (2 atoms): 30 s on 8 vCPUs (AMD EPYC).", "rev-vdW-DF2 single point, with a search for lower electronic states (80 atoms): 86 s on 16 vCPUs (AMD EPYC).", "RPBE single point, with a search for lower electronic states (80 atoms): 145 s on 16 vCPUs (Intel Xeon).", "HSE06-D3(BJ) single point, with a search for lower electronic states (80 atoms): 24 s on one H200.", "ωB97M-V single point, with a search for lower electronic states (80 atoms): 56 s on one H200.", "rev-vdW-DF2 single points on 3 structures in the DFT code, with a search for lower electronic states (82 atoms): 356 s on 16 vCPUs (Intel Xeon).", "RPBE single points on 3 structures in the DFT code, with a search for lower electronic states (82 atoms): 226 s on 16 vCPUs (AMD EPYC).", "HSE06-D3(BJ) single points on 3 structures in the DFT code, with a search for lower electronic states (82 atoms): 52 s on one H200.", "ωB97M-V single points on 3 structures in the DFT code, with a search for lower electronic states (82 atoms): 151 s on one H200.", "r²SCAN+rVV10 force constants by finite differences in the DFT code, 4 runs (80 to 82 atoms): 692 to 1,375 s each on 16 vCPUs (AMD EPYC, Intel Xeon).", "r²SCAN+rVV10 force constants by finite differences in the DFT code (2 atoms): 25 s on 8 vCPUs (AMD EPYC)."]}